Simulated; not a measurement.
{"formula": "Al4SnO7", "space_group": "Pmn2_1", "property": "point defect", "of": {"defect": "F on O's site", "site": ["O", "4b", 0.1479, 0.1957, 0.6646]}, "method": {"name": "r²SCAN supercell at one k-point, searched from several starting structures in PBEsol, corrected for its size, and set against HSE06's band edges", "program": "VASP 6.6.1, with our DFT code for the band edges and the permittivity, and pydefect 0.10.1 for the correction"}, "notes": ["The remaining notes are on the crystal's structure and ground state.", "The gap in r²SCAN is typically 20 to 30% too narrow, by our tests."], "caution": "Some of these results are doubtful; see the notes after them.", "structure": {"cell": {"a": 12.64, "b": 5.177, "c": 4.966}, "sites": [["Al", "4b", 0.1207, 0.1699, 0], ["Al", "4b", 0.2443, 0.6732, 0.0139], ["Sn", "2a", 0, 0.6663, 0.3401], ["O", "2a", 0, 0.3104, 0.1005], ["O", "4b", 0.1237, 0.8375, 0.0835], ["O", "4b", 0.1479, 0.1957, 0.6646], ["O", "4b", 0.2199, 0.3643, 0.1676]], "relaxed_in": "r²SCAN", "starting_structure": "a calculated one from the Alexandria database"}, "values": {"host_band_gap_eV": 4.67, "stable_charges": [1, 0, -1], "transition_levels": [{"charges": "+1/0", "above_valence_band_eV": 3.68, "below_conduction_band_eV": 0.98, "kind": "electron localised at the defect"}, {"charges": "0/-1", "above_valence_band_eV": null, "below_conduction_band_eV": null}], "formation_energy_with_fermi_level_at_valence_band_top_eV": {"+1": -1.68, "0": 2.0, "-1": 6.28}, "formation_energy_with_fermi_level_in_mid_gap_eV": 0.65, "growth_for_these_energies": {"favours_the_defect": "most", "chemical_potentials_from_elements_at_0_K_eV": {"F": -3.81, "O": -2.8}, "in_equilibrium_with": ["the phases into which the crystal would decompose, in its place", "elemental Sn", "solid Al₂O₃ from the Materials Project", "solid SnO₂ from the Materials Project", "solid AlF₃ from the Materials Project"]}, "unpaired_electrons": {"+1": 0, "0": 1, "-1": 0}, "capture_of_a_carrier": {"charge_before": 0, "captures": "hole", "zero_phonon_line_eV": 3.68, "relaxation_energy_eV": 1.6, "mean_phonon_energy_meV": 46, "huang_rhys_factor": 35.2, "classical_barrier_to_nonradiative_capture_eV": 0.68, "emission_peak_if_radiative_eV": 2.08, "emission_width_at_300_K_eV": 0.76}}, "ground_state": {"method": "r²SCAN", "program": "our DFT code", "energy_above_hull_meV_per_atom": 110, "magnetic_order": "none"}, "notes_on_the_results": {"notes": ["Charges from +1 to −1 were calculated, in a supercell of 96 atoms whose images lie 10.4 Å apart. There, at one mean-value k-point, away from Γ, VASP relaxed 14 defect structures with PBEsol, and then, with r²SCAN, the best at each charge that the defect held. A relaxation stops, often at its first step in the second functional, once it is predicted to gain under 4 meV more in the first or 8 meV in the second, and that gain is counted. One that runs out of steps may have up to 50 meV left. The size correction (after Kumagai and Oba) uses a static permittivity of 5.7 to 8.5 by axis. Of three sites it is on the one that is lowest at a charge of +1, by 0.37 and 1.42 eV in PBEsol. Its other charges were started only there, and on another site its levels may differ. Of the four sites that O has, only three were calculated.", "Aligned by the mean electrostatic potential, HSE06's valence-band top lies 0.50 eV below r²SCAN's, and its conduction-band bottom 0.22 eV above r²SCAN's, whose gap is 3.95 eV with the supercell's settings. These values leave out spin–orbit coupling, which narrows the ground state's gap by 0.02 eV. Unless it is said below, a deep level stays put while those edges move, so its depth changes by that edge's shift.", "At the level (+1/0) the electron is localised on a single Sn (one with 3 O neighbours). Its energy is taken from the orbital that it fills, in the distorted cell with that orbital empty, since r²SCAN would spread it out, and moves with the conduction-band bottom from r²SCAN to HSE06. The level (0/−1) isn't settled, since if the localised electron comes out too deep, it comes out too near the conduction band. The crossing (+1/−1) doesn't depend on that, and lies 3.98 eV above the valence-band top.", "At a charge of +1, it has 2 Al at 1.78 to 1.91 Å, where O had 2 Al at 1.70 Å, and lies 0.3 Å off the site, and one O atom has moved 0.8 Å towards the defect's site. At a charge of −1, it has 2 Al at 1.84 to 2.00 Å, where O had 2 Al at 1.70 Å (of which 1 Al is now 3.41 Å away), and lies 1.9 Å off the site. At a charge of 0 the defect has the localised electron. 72% of its orbital is on one Sn, with 8% on one O nearby. The Sn's 3 bonds to O, of 2.18 to 2.25 Å, lengthen by between 0.08 and 0.70 Å. The Sn moves 0.49 Å relative to those neighbours.", "These energies put the crystal 110 meV per atom above its competing phases of other formulas, so it is taken as level with them, which narrows the chemical potentials' range or fixes them.", "At a charge of 0 the defect can capture a hole from the valence-band top, which frees 3.68 eV. The atoms then move, by 5.8 amu^½ Å in mass-weighted distance, and give 1.60 eV to phonons, so the emission peaks at 2.08 eV. Of that relaxation, 0.34 eV is the correction for the cell's size, mostly for the ions' polarisation beyond it. The motion and its forces are only those within the cell. By the forces that set off that motion, the phonons' mean energy is 46 meV, and so the Huang–Rhys factor is 35. That makes the band 0.64 eV wide at half its height in the cold, and 0.76 eV at 300 K. The two states' parabolas cross 0.68 eV up, which is the classical barrier to capture without light. Any error in HSE06's gap passes into these energies. Stiff modes rule the phonons' mean energy, so the Huang–Rhys factor is a lower bound. The hole is taken from its band's edge, though by this method it first traps itself in this crystal, by 0.74 eV, which would lower the zero-phonon line by as much. In our tests in GaN, this method's emission peaks were 0.15 to 0.9 eV too low.", "By this method an electron also traps itself in the perfect crystal, by 0.46 eV, so no more than the rest of its depth binds it to the defect.", "These numbers aren't settled, and are only for information. Counted from the valence-band top, the runs put the level (0/−1) at 4.28 eV.", "F₂ and O₂ are taken as no richer than at 1000 K and 1 bar, and all else is at 0 K. With the Fermi level less than 1.68 eV above the valence-band top its energy is below zero, so it would form until it had pushed the Fermi level back. No growth is in equilibrium with so unstable a crystal. Its own atoms' chemical potentials are on average 0.11 eV higher than those that are used, and one element's may be many times that, which would shift the formation energies, but not the levels.", "The charge 0 is stable by only 0.30 eV, which is within this method's error, so it may not be stable at all. Only the nearest neighbours are listed, so longer bonds may be left out. HSE06 often makes so wide a gap too narrow, by a few tenths of an eV or, in the widest, by over 2 eV, so levels may lie further from one edge or both than is given, and one just inside the true gap may be missed. The edges' error also passes into the formation energies of charged states, and of those with a shallow or localised carrier."], "on_the_method": {"known_error": "Twenty donors' levels were 0.15 eV from measured ones on average, but the seven deeper than 0.1 eV were 0.4 off and the worst 1.4; formation energies were 0.5 eV off for Schottky and Frenkel pairs, nearly all in halides, and a like calculation of neutral oxygen vacancies was 0.8 eV off."}}, "run_times": {"this_property": ["Our DFT code, r²SCAN single point (24 atoms, 32 k-points): 14 s on 4 vCPUs (AMD EPYC).", "Our DFT code, HSE06 single point with band energies (24 atoms, 18 k-points, bands at 1 k-point): 74 s on 16 vCPUs (AMD EPYC).", "Our DFT code, r²SCAN single point with band energies (24 atoms, 64 k-points, bands at 4 k-points): 19 s on 4 vCPUs (AMD EPYC).", "Our DFT code, r²SCAN DFPT Γ-point phonons, permittivity and Born charges with their ground state (24 atoms, 32 k-points, further k-points of its own for the field's response): 62 s on 16 vCPUs (AMD EPYC).", "pydefect, finite-size charge corrections, 19 runs: 2 to 4 s each on 4 vCPUs (AMD EPYC), summing to 56 s.", "Its runs, timed or not, include those on the perfect crystal, and any on an element, but not those behind its hull of competing phases."]}}